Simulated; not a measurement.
{"material": "amorphous SiO₂/largely crystalline HfO₂ with an oxide layer of 75% Lu and 25% Nb", "family": "dipole layers between amorphous silica and largely crystalline hafnia", "design": {"dopant": "Lu", "codopant": "Nb", "share": 25}, "added_cations_1e14_per_cm2": {"Lu": 5.44, "Nb": 1.81}, "method": "Learned potentials made this structure. NEP89 quenched the two films, and PET-MAD relaxed them, and then, with every mass set to 25 u, melted the middle of the stack at 5000 K, held it at 3200 K for 4.5 ps, cooled it to 1400 K in 9 ps and then to 100 K, and relaxed it. r²SCAN at 500 eV (PAW, Γ point, dipole correction) then relaxed it for up to 12 steps, towards 0.12 eV/Å. Atoms tagged 0 stayed where the potentials put them, and those tagged 2 moved as one body. The undoped stacks' and crystalline oxides' values were calculated beforehand in the DFT code, with the same PAW files. A threshold shift is the vacuum step of a blank, which is the same stack with a layer of HfO₂, less this stack's.", "check_against_measurements": "This method missed its check: for six elements, differences between mean shifts were 0.32 V off, where 0.25 was allowed and predicting no change gives 0.44. That supports a large change's direction, and not its size. The other quantities are unchecked. No measured shift was compared for Lu. No measured shift was compared for Nb.", "limits": "There is no silicon channel, gate metal or fixed charge, and the layer was put at the interface by hand. The potentials have no explicit long-range electrostatics. PET-MAD's energies favour large dipoles more than r²SCAN's do, so it probably exaggerates differences between layers. The slab's free faces can set its gap. The melt's height is fixed by an assumed volume for each oxide, which the added thickness mostly repeats.", "note": "This is one small glass. Its step scatters from glass to glass by 0.6 to 1.2 V, depending on the layer, so only the mean of many is a prediction. A state's shares are as the DFT code divides it among the atoms, and another division would give other shares.", "zero_of_the_shifts": "The blank only adds HfO₂ to HfO₂, which should shift nothing, yet its vacuum step lies 0.26 ± 0.05 V from that of the stack with no layer, for an unknown cause. So the zero of these shifts is unsure by about that much, and those from the blank were mostly more negative than the measured ones. This layer's mean shift is negative from the blank and positive from the stack with no layer, so the calculation doesn't show which way it moves a threshold.", "threshold_shift_of_all_cells_V": {"mean": -0.088, "standard_error": 0.078, "cells": 126, "mean_from_the_stack_with_no_layer": 0.186}, "r2SCAN": {"vacuum_step_hafnia_less_silica_eV": -1.502, "slab_gap_eV": 3.971, "highest_filled_state_shares": {"O": 0.94, "Si": 0.03, "Hf": 0.0, "Lu": 0.03, "Nb": 0.0}, "lowest_empty_state_shares": {"O": 0.33, "Si": 0.0, "Hf": 0.07, "Lu": 0.01, "Nb": 0.6}, "threshold_shift_V": -0.501, "largest_force_left_eV_per_angstrom": 0.117, "dopants": {"Lu": {"effective_coordination_number": 5.74, "oxygen_bond_angstrom": 2.235, "share_of_its_oxygens_on_Si": 0.52, "share_of_its_oxygens_on_Hf": 0.48}, "Nb": {"effective_coordination_number": 5.03, "oxygen_bond_angstrom": 1.938, "share_of_its_oxygens_on_Si": 0.0, "share_of_its_oxygens_on_Hf": 0.73}}, "Si_O_Si_bridges": 43, "oxygens_on_one_Si": 11, "O_O_bonds": 0}, "structure_from_the_learned_potentials": {"cell_angstrom": [10.5, 10.5, 30.0], "elements": "O O Si O Si Si Si O O O O Si O O O O O O O Si O Si O Si O Si Si O O Si O Si O O O O O Si O O Si O Si Si O O Si O O O O Si Si O O O Si O Si O O O O O O O O Si O Si Si O Hf O O Hf O Hf O O Hf O Hf O O O O O Hf Hf O O Hf O O O O Hf O O Hf O O O O O O O Hf Hf O O O O Hf O Hf O Hf Hf O O Hf Hf Hf O O Hf O O Hf O Hf O O O O Hf O Hf O O O O O O O O Lu Lu O O Lu O Nb Lu O O O Lu Nb O Lu O O O", "tags": "0111000110110110100101010110110110111100010001011111101100011000100111012211111112222121122112112121121111221221212222211222112122222111221121211111111111111111111111", "positions_angstrom": [[1.367, 3.552, 9.266], [3.279, 2.495, 14.297], [6.842, 4.919, 9.798], [4.439, 5.554, 12.574], [2.68, 0.043, 7.471], [1.785, 3.06, 7.77], [7.221, 2.867, 6.155], [4.053, 9.654, 15.952], [9.16, 0.317, 10.66], [1.906, 1.447, 7.703], [7.594, 9.064, 11.766], [4.123, 8.632, 12.508], [5.672, 4.278, 8.858], [9.223, 10.08, 13.933], [3.012, 7.713, 13.227], [3.459, 10.0, 8.817], [7.182, 6.07, 13.164], [0.466, 3.497, 6.845], [2.461, 7.602, 8.796], [1.874, 2.151, 13.526], [6.526, 1.433, 5.754], [5.071, 5.389, 15.816], [8.234, 2.994, 7.507], [7.667, 10.258, 10.726], [9.153, 5.465, 6.777], [5.865, 6.284, 12.262], [6.863, 2.55, 11.878], [6.089, 9.77, 6.988], [6.826, 1.081, 11.202], [4.99, 10.224, 14.791], [8.081, 5.749, 9.095], [0.181, 10.36, 10.695], [7.783, 2.666, 13.237], [5.876, 3.805, 6.368], [5.488, 1.339, 14.702], [1.869, 5.411, 13.14], [5.545, 7.841, 12.71], [1.158, 2.856, 10.748], [10.291, 7.312, 8.09], [7.688, 7.738, 7.565], [4.943, 3.433, 7.678], [5.32, 2.756, 12.432], [8.811, 6.591, 7.898], [9.366, 3.856, 6.625], [3.839, 0.305, 6.323], [3.796, 8.638, 10.946], [5.399, 0.698, 6.72], [0.827, 1.315, 10.386], [0.218, 3.993, 11.512], [9.851, 5.495, 13.729], [0.672, 8.558, 14.635], [3.238, 6.135, 13.495], [0.479, 4.573, 13.034], [5.242, 8.067, 8.778], [6.129, 6.067, 10.705], [0.726, 3.232, 13.927], [3.756, 8.474, 9.349], [8.5, 3.417, 5.235], [6.584, 8.789, 8.155], [4.307, 10.02, 13.293], [3.718, 6.036, 15.056], [1.533, 9.385, 7.174], [3.312, 3.668, 7.468], [7.314, 9.8, 9.204], [6.496, 9.557, 14.856], [0.505, 9.265, 9.567], [5.182, 1.82, 7.91], [0.347, 9.85, 13.716], [7.29, 3.724, 10.824], [4.861, 2.712, 13.978], [1.046, 8.33, 8.353], [0.584, 9.647, 12.099], [8.447, 9.649, 23.23], [4.949, 0.585, 24.758], [6.187, 9.131, 18.607], [1.475, 0.229, 19.442], [1.498, 9.448, 21.077], [3.398, 2.876, 17.452], [0.283, 1.229, 18.157], [4.966, 9.487, 20.958], [10.181, 3.063, 20.58], [10.194, 5.517, 22.949], [1.442, 4.398, 23.234], [3.197, 0.261, 22.946], [3.195, 5.509, 22.94], [4.614, 4.407, 17.03], [10.197, 0.266, 22.938], [4.978, 4.152, 21.074], [1.257, 5.767, 19.124], [6.697, 6.985, 24.331], [1.445, 0.583, 24.759], [1.524, 6.955, 20.816], [4.931, 0.282, 19.231], [1.442, 3.026, 24.709], [1.691, 3.096, 16.58], [9.278, 1.29, 20.549], [4.942, 3.027, 24.713], [6.844, 7.581, 17.186], [3.194, 2.983, 22.752], [6.881, 1.14, 19.459], [6.603, 2.831, 20.696], [8.444, 5.837, 24.765], [10.31, 9.463, 19.061], [0.306, 3.984, 18.824], [9.989, 6.632, 19.413], [1.448, 4.234, 21.121], [10.195, 8.24, 22.752], [6.696, 8.238, 22.748], [6.546, 8.162, 20.451], [10.196, 6.987, 24.337], [4.946, 5.836, 24.754], [9.61, 4.71, 16.233], [10.197, 2.99, 22.751], [8.382, 3.916, 21.09], [3.197, 6.982, 24.327], [3.196, 8.235, 22.744], [10.197, 1.734, 24.332], [6.698, 0.266, 22.941], [6.697, 1.732, 24.336], [3.086, 2.866, 20.692], [6.96, 6.723, 18.964], [8.447, 0.584, 24.758], [1.446, 9.649, 23.23], [3.196, 1.732, 24.337], [10.271, 8.137, 20.605], [3.123, 9.399, 18.929], [8.445, 8.279, 24.704], [3.23, 8.01, 20.602], [4.945, 8.277, 24.702], [8.448, 3.025, 24.706], [4.945, 4.394, 23.234], [6.697, 5.513, 22.942], [8.446, 4.401, 23.236], [3.189, 6.742, 18.967], [1.316, 6.735, 17.222], [4.98, 6.929, 20.784], [1.448, 8.277, 24.703], [4.947, 9.648, 23.23], [4.805, 1.651, 20.736], [8.946, 0.518, 18.791], [1.448, 5.836, 24.76], [7.704, 0.606, 17.064], [6.691, 2.987, 22.755], [8.734, 2.629, 18.285], [5.36, 4.1, 14.653], [3.08, 1.456, 18.918], [8.374, 8.942, 20.944], [6.375, 3.716, 18.89], [7.956, 1.036, 14.859], [3.126, 7.983, 17.089], [7.279, 3.008, 15.922], [6.66, 5.846, 15.85], [7.734, 8.327, 13.665], [1.309, 0.693, 13.948], [10.303, 3.107, 16.949], [10.365, 6.84, 15.674], [3.126, 4.072, 19.042], [1.411, 1.704, 20.793], [8.463, 7.728, 15.972], [4.993, 5.456, 19.172], [6.906, 2.363, 17.56], [2.243, 2.52, 11.961], [7.965, 4.564, 14.544], [4.94, 6.908, 17.003], [9.685, 1.942, 15.709], [5.085, 1.585, 17.504]]}, "structure_after_r2SCAN": {"cell_angstrom": [10.5, 10.5, 30.0], "elements": "O O Si O Si Si Si O O O O Si O O O O O O O Si O Si O Si O Si Si O O Si O Si O O O O O Si O O Si O Si Si O O Si O O O O Si Si O O O Si O Si O O O O O O O O Si O Si Si O Hf O O Hf O Hf O O Hf O Hf O O O O O Hf Hf O O Hf O O O O Hf O O Hf O O O O O O O Hf Hf O O O O Hf O Hf O Hf Hf O O Hf Hf Hf O O Hf O O Hf O Hf O O O O Hf O Hf O O O O O O O O Lu Lu O O Lu O Nb Lu O O O Lu Nb O Lu O O O", "tags": "0111000110110110100101010110110110111100010001011111101100011000100111012211111112222121122112112121121111221221212222211222112122222111221121211111111111111111111111", "positions_angstrom": [[1.367, 3.552, 9.266], [3.232, 2.499, 14.297], [6.828, 4.944, 9.784], [4.356, 5.582, 12.425], [2.68, 0.043, 7.471], [1.785, 3.06, 7.77], [7.221, 2.867, 6.155], [3.964, 9.711, 15.9], [9.155, 0.302, 10.705], [1.906, 1.447, 7.703], [7.51, 9.089, 11.758], [4.067, 8.642, 12.493], [5.672, 4.278, 8.858], [9.189, 10.024, 13.903], [2.939, 7.727, 13.18], [3.459, 10.0, 8.817], [7.121, 6.064, 13.051], [0.466, 3.497, 6.845], [2.461, 7.602, 8.796], [1.812, 2.181, 13.517], [6.526, 1.433, 5.754], [4.968, 5.398, 15.673], [8.234, 2.994, 7.507], [7.65, 10.27, 10.714], [9.153, 5.465, 6.777], [5.794, 6.307, 12.18], [6.799, 2.552, 11.816], [6.089, 9.77, 6.988], [6.791, 1.099, 11.12], [4.92, 10.24, 14.74], [8.081, 5.749, 9.095], [0.178, 10.346, 10.705], [7.714, 2.653, 13.169], [5.876, 3.805, 6.368], [5.45, 1.338, 14.606], [1.78, 5.445, 12.924], [5.481, 7.84, 12.714], [1.123, 2.831, 10.728], [10.291, 7.312, 8.09], [7.688, 7.738, 7.565], [4.943, 3.433, 7.678], [5.24, 2.728, 12.337], [8.811, 6.591, 7.898], [9.366, 3.856, 6.625], [3.839, 0.305, 6.323], [3.774, 8.644, 10.932], [5.399, 0.698, 6.72], [0.827, 1.29, 10.359], [0.113, 3.923, 11.457], [9.781, 5.524, 13.61], [0.695, 8.59, 14.672], [3.144, 6.132, 13.352], [0.404, 4.584, 12.934], [5.242, 8.067, 8.778], [6.091, 6.123, 10.625], [0.698, 3.302, 13.896], [3.756, 8.474, 9.349], [8.5, 3.417, 5.235], [6.584, 8.789, 8.155], [4.232, 10.041, 13.249], [3.579, 5.954, 14.912], [1.533, 9.385, 7.174], [3.312, 3.668, 7.468], [7.314, 9.8, 9.204], [6.401, 9.526, 14.819], [0.505, 9.265, 9.567], [5.182, 1.82, 7.91], [0.323, 9.85, 13.72], [7.256, 3.758, 10.816], [4.808, 2.711, 13.892], [1.046, 8.33, 8.353], [0.593, 9.638, 12.108], [8.306, 9.68, 23.034], [4.808, 0.616, 24.562], [6.037, 9.142, 18.417], [1.336, 0.249, 19.252], [1.365, 9.474, 20.886], [3.266, 2.892, 17.25], [0.114, 1.259, 18.035], [4.828, 9.514, 20.766], [10.014, 3.063, 20.393], [10.053, 5.548, 22.753], [1.301, 4.429, 23.038], [3.056, 0.292, 22.75], [3.054, 5.54, 22.744], [4.538, 4.395, 16.877], [10.056, 0.298, 22.742], [4.841, 4.162, 20.89], [1.139, 5.759, 19.002], [6.556, 7.016, 24.135], [1.304, 0.614, 24.563], [1.395, 6.985, 20.658], [4.773, 0.292, 19.024], [1.301, 3.057, 24.513], [1.532, 3.118, 16.472], [9.059, 1.315, 20.419], [4.8, 3.058, 24.516], [6.706, 7.606, 17.016], [3.053, 3.014, 22.556], [6.718, 1.143, 19.284], [6.471, 2.827, 20.52], [8.303, 5.868, 24.569], [10.177, 9.474, 18.88], [0.162, 3.999, 18.668], [9.862, 6.634, 19.255], [1.311, 4.271, 20.92], [10.054, 8.271, 22.556], [6.554, 8.269, 22.552], [6.404, 8.184, 20.266], [10.055, 7.018, 24.141], [4.805, 5.867, 24.558], [9.469, 4.73, 16.101], [10.056, 3.022, 22.555], [8.237, 3.958, 20.911], [3.056, 7.013, 24.131], [3.055, 8.266, 22.548], [10.056, 1.765, 24.136], [6.556, 0.297, 22.745], [6.556, 1.763, 24.14], [2.938, 2.875, 20.493], [6.822, 6.748, 18.786], [8.306, 0.615, 24.562], [1.305, 9.68, 23.034], [3.055, 1.763, 24.141], [10.136, 8.155, 20.415], [2.983, 9.406, 18.741], [8.304, 8.31, 24.508], [3.099, 8.031, 20.421], [4.804, 8.308, 24.506], [8.307, 3.056, 24.51], [4.804, 4.425, 23.038], [6.556, 5.544, 22.746], [8.305, 4.432, 23.04], [3.068, 6.747, 18.805], [1.206, 6.686, 17.081], [4.846, 6.954, 20.625], [1.307, 8.308, 24.507], [4.806, 9.679, 23.034], [4.646, 1.668, 20.525], [8.78, 0.511, 18.663], [1.307, 5.867, 24.564], [7.589, 0.615, 16.923], [6.55, 3.018, 22.559], [8.597, 2.636, 18.167], [5.312, 4.12, 14.506], [2.925, 1.469, 18.705], [8.233, 8.972, 20.737], [6.268, 3.735, 18.738], [7.891, 1.015, 14.76], [2.972, 7.987, 16.928], [7.194, 3.028, 15.803], [6.551, 5.879, 15.693], [7.658, 8.282, 13.631], [1.236, 0.732, 13.953], [10.15, 3.121, 16.829], [10.268, 6.815, 15.56], [3.001, 4.074, 18.847], [1.26, 1.723, 20.604], [8.37, 7.721, 15.842], [4.87, 5.464, 19.025], [6.765, 2.382, 17.419], [2.201, 2.533, 11.954], [7.883, 4.563, 14.433], [4.804, 6.917, 16.808], [9.597, 1.933, 15.58], [4.96, 1.601, 17.335]]}, "run_times": ["melt and quench of 2 cells with the learned potential PET-MAD, 64 runs (166 atoms): 3,004 to 6,030 s each on 4 vCPUs (AMD EPYC).", "r²SCAN relaxation, 127 runs (166 atoms): 113 to 1,209 s each on 16 vCPUs (AMD EPYC, Intel Xeon).", "HSE06 single point, 4 runs (166 atoms): 428 to 587 s each on 16 vCPUs (AMD EPYC)."]}